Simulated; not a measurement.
{"subject": "Diffusion of one Ag adatom on graphene under 1.5% of biaxial tension", "series": ["Adatoms on graphene under 1.5% of biaxial tension, in which the adatom changes", "Ag adatoms on graphene, under strain, in which the biaxial strain changes"], "substrate": "The cell has C₅₀ and one adatom, in 12.46 × 12.46 Å at 60°, and is 15.5 Å high. The sheet is free-standing, with no atom held, and its unstrained r²SCAN+rVV10 lattice constant is 2.455 Å. The clean slab was relaxed in each semilocal method, also from one random shake, which found nothing lower by over 0.02 eV.", "method": {"r²SCAN+rVV10": "Plane-wave PAW in the DFT code, with a cutoff of 450 eV (the middle of a smooth one), 4 × 4 k-points centred on Γ, Gaussian smearing of 0.05 eV extrapolated to zero, and a dipole correction. Spin is collinear, with a free moment. Each site and saddle is converged to 0.03 eV/Å on DFT's own forces, and each saddle's DFT curvature along its path is negative or nearly zero, unless a doubt says otherwise. Forces had an SCF tolerance of 1e-6 eV an atom, which is looser than the default. Each energy had the default, and the program's search for lower electronic states.", "rev-vdW-DF2": "Converged in the same way at its own lattice constant (+0.4%), with a cutoff of 420 eV. r²SCAN+rVV10's points didn't give its barriers, so it had a search of its own, from those paths.", "PBEsol": "Converged in the same way at its own lattice constant (+0.2%), with a cutoff of 420 eV. Its points began at r²SCAN+rVV10's, and it had no search of its own for other sites or paths.", "search": "The learned potential PET-MAD-S v1.6.0 and then PET-OMat-S v1.0.0, corrected to this case's 29 r²SCAN+rVV10 points, proposed the structures. From 4 unlike places it found 2 sites and traced 1 path between sites. Exchange with the surface's atoms isn't covered. Every energy here is DFT's, but which sites a saddle joins, and the stability of each point in other directions, rest on that corrected potential.", "left_out": "The energies have no zero-point or thermal part, and no spin–orbit coupling. The cell is neutral, and the surface has no defects but those named."}, "known_errors": ["Against 87 measured barriers on flat faces, mostly of metals, r²SCAN+rVV10's median error is 26% (0.08 eV), more often too high than too low, which misses our mark of 20%. Between cases that share an adatom or a substrate and differ by over 0.1 eV, it has the right order in 169 of 186 pairs, with a mean error of 47% of the mean difference. The measurements have errors too, and those of different laboratories sometimes differ severalfold. Only 9 of them aren't on metals (Ge(001), Si(001), TiO2(110), graphene), and there the median error is 31% (0.09 eV), or 26% in PBEsol.", "Against 26 measured adsorption energies of metal atoms, nearly all on metals, r²SCAN+rVV10's median error is 26% (0.53 eV; always guessing the measured median gives 15%), and it binds too strongly in 21. That misses our mark of 10%.", "A harder search from other starts, begun on another potential, was made for 10 random cases of this sort. It changed 1 of 8 barriers by over 0.03 eV (+0.03 eV), and 1 more had a value in only one of the searches. Rearranged structures are only met by chance, and it met one over 0.1 eV below the usual search's lowest in none of those cases. In one its lowest site was 0.4 eV (15%) higher.", "In 5 random cases on sheets, a wider cell changed barriers by a mean of 0.01 eV (2% of their mean size) and at most 0.02 eV, and adsorption energies by a mean of 0.03 eV (1% of their mean size) and at most 0.08 eV. In 1 case the larger cell gave no barrier."], "meanings": "An adsorption energy is from the clean slab and the free atom, and is negative where the atom binds. A barrier for hopping is the highest saddle on the lowest route that was found from the adatom's lowest site to a copy of it, less that site's energy. A structure counts as rearranged, and not as a site, if an atom of the slab has left its place, or if the adatom lies over 2 Å below where it would touch the slab from above (by covalent radii).", "energies_eV": {"barrier for hopping, in the easiest direction": {"r²SCAN+rVV10": 0.001, "rev-vdW-DF2": 0.001, "PBEsol": 0.01}, "adsorption energy": {"r²SCAN+rVV10": -0.278, "rev-vdW-DF2": -0.182, "PBEsol": -0.124}}, "agreement_between_methods": ["The barrier for hopping spans 0.009 eV among these 3 methods.", "The adsorption energy spans 0.154 eV among these 3 methods, or 79% of their mean size.", "They agree on the sign of each energy that more than one of them gives."], "rates_per_second": {"about": "At 25, 100, 250 and 400 °C, for crossing one copy of that saddle from the site that its barrier counts from, by transition-state theory with no tunnelling or recrossing. The prefactors haven't been checked against measurements, and an error of 0.1 eV in a barrier changes a rate 49-fold at 25 °C and 5.6-fold at 400 °C.", "hopping, in the easiest direction": {"prefactor": "6.2e12, 7.8e12, 1.1e13, 1.4e13 (assumed to be kT/h, so these rates may be tenfold off or more)", "note": "The barrier is under 3 kT from 25 °C in r²SCAN+rVV10, rev-vdW-DF2 and PBEsol. The motion is then no longer by separate hops, and the rate is only a scale.", "r²SCAN+rVV10": "6.0e12, 7.5e12, 1.1e13, 1.4e13", "rev-vdW-DF2": "6.0e12, 7.5e12, 1.1e13, 1.4e13", "PBEsol": "4.2e12, 5.7e12, 8.7e12, 1.2e13", "fastest_over_slowest": "1.4, 1.3, 1.2, 1.2"}}, "routes_in_r²SCAN+rVV10": {"barrier for hopping, in the easiest direction": "Routes of this height span the whole plane. On the corrected potential one of them has 4 moves, of 0.6, 0.6, 0.8 and 0.8 Å, and advances by (1.2, -2.1) Å."}, "sites_and_saddles_in_r²SCAN+rVV10": {"lowest site": {"place": "the site above C", "nearest_neighbours_A": "1 C at 2.65, 1 C at 3.03, 1 C at 3.04, 1 C at 3.05", "height_over_the_clean_slab's_outermost_atom_A": 2.68, "most_displaced_atom_of_the_slab": "C, by 0.02 Å", "adatom's_Bader_charge_e": 0.03, "adatom's_Hirshfeld_moment_muB": 0.84, "cell's_moment_muB": 1.0, "change_in_the_work_function_eV": 0.03, "atoms_around_the_adatom_A": "Ag 0.00 0.00 0.00; C -0.01 0.02 -2.65; C 1.24 -0.70 -2.67; C -1.26 -0.70 -2.67; C -0.01 1.46 -2.67; C 1.24 -2.14 -2.68; C -1.25 -2.14 -2.68; C 2.49 0.02 -2.68; C -2.50 0.02 -2.68; C 1.24 2.18 -2.68; C -1.25 2.18 -2.68; C -0.01 -2.86 -2.68; C 2.49 1.46 -2.68; C -2.50 1.46 -2.68"}, "saddle of the hop": {"energy_over_the_lowest_site_eV": 0.001, "place": "0.4 Å from a bond's middle", "nearest_neighbours_A": "1 C at 2.75, 1 C at 2.95, 1 C at 3.18, 1 C at 3.22", "height_over_the_clean_slab's_outermost_atom_A": 2.74, "most_displaced_atom_of_the_slab": "C, by 0.01 Å", "adatom's_Bader_charge_e": 0.02, "adatom's_Hirshfeld_moment_muB": 0.85, "cell's_moment_muB": 1.0, "change_in_the_work_function_eV": 0.05, "adatom's_rough_share_of_the_motion_along_the_path": 0.97, "atoms_around_the_adatom_A": "Ag 0.00 0.00 0.00; C -0.29 -0.23 -2.73; C 0.96 0.50 -2.74; C -1.54 0.49 -2.74; C -0.29 -1.67 -2.74; C 0.96 1.93 -2.75; C 2.20 -0.23 -2.75; C -1.54 1.93 -2.74; C 0.96 -2.39 -2.74; C -0.29 2.65 -2.74; C 2.20 -1.67 -2.74; C -2.78 -0.23 -2.74; C -1.54 -2.39 -2.74"}}, "in_the_other_searches": {"rev-vdW-DF2": {"lowest site": {"place": "the site above C", "nearest_neighbours_A": "1 C at 2.97, 1 C at 3.30, 1 C at 3.31, 1 C at 3.32", "size_of_the_adatom's_moment_muB": 0.86}, "saddle of the easiest hop": {"place": "0.4 Å from a bond's middle", "nearest_neighbours_A": "1 C at 3.02, 1 C at 3.18, 1 C at 3.36, 1 C at 3.51", "size_of_the_adatom's_moment_muB": 0.86}}}, "clean_surface": {"work_function_eV": {"r²SCAN+rVV10": 4.4, "rev-vdW-DF2": 4.52, "PBEsol": 4.44}}, "free_atom": {"moment_muB": {"r²SCAN+rVV10": 1.0, "rev-vdW-DF2": 1.0, "PBEsol": 1.0}}, "run_times": ["r²SCAN+rVV10 scan of a sheet's lattice constant in the DFT code (2 atoms): 6 s on 8 vCPUs (AMD EPYC).", "r²SCAN+rVV10 relaxation of a clean slab (50 atoms): 68 s on 16 vCPUs (AMD EPYC).", "search for sites and paths on the learned potential PET-MAD-S v1.6.0 (51 atoms): 41 s on 8 vCPUs (AMD EPYC).", "r²SCAN+rVV10 single points that steer the search in the DFT code, 2 runs (51 atoms): 12 s each on one H100.", "search for sites and paths on the learned potential PET-OMat-S v1.0.0, corrected to the DFT points so far, 7 runs (51 atoms): 63 to 154 s each on 8 vCPUs (AMD EPYC, Intel Xeon).", "r²SCAN+rVV10 points that settle a minimum, and its search for lower states, in the DFT code, 2 runs (51 atoms): 45 to 50 s each on one H100.", "r²SCAN+rVV10 points that settle a saddle, and its search for lower states, in the DFT code, 2 runs (51 atoms): 55 to 95 s each on one H100.", "r²SCAN+rVV10 single point of a clean slab, with the search for lower states, in the DFT code (50 atoms): 101 s on 16 vCPUs (AMD EPYC 9755).", "r²SCAN+rVV10 states of a free atom in the DFT code (1 atoms): 28 s on 8 vCPUs (AMD EPYC).", "r²SCAN+rVV10 single points for the adatom's vibrations in the DFT code, 2 runs (51 atoms): 24 s each on one H100.", "rev-vdW-DF2 scan of a sheet's lattice constant in the DFT code (2 atoms): 8 s on 8 vCPUs (AMD EPYC).", "rev-vdW-DF2 relaxation of a clean slab, 2 runs (50 atoms): 16 to 92 s each on 16 vCPUs (AMD EPYC, AMD EPYC 9755).", "rev-vdW-DF2 single point of a clean slab, with the search for lower states, in the DFT code (50 atoms): 80 s on 16 vCPUs (AMD EPYC 9755).", "rev-vdW-DF2 states of a free atom in the DFT code (1 atoms): 23 s on 8 vCPUs (AMD EPYC).", "rev-vdW-DF2 points that settle a minimum, and its search for lower states, in the DFT code, 3 runs (51 atoms): 28 to 41 s each on one H100.", "rev-vdW-DF2 points that settle a saddle, and its search for lower states, in the DFT code, 3 runs (51 atoms): 54 to 89 s each on one H100.", "rev-vdW-DF2 single points that steer the search in the DFT code (51 atoms): 10 s on one H100.", "PBEsol scan of a sheet's lattice constant in the DFT code (2 atoms): 5 s on 8 vCPUs (AMD EPYC).", "PBEsol relaxation of a clean slab, 2 runs (50 atoms): 7 to 94 s each on 16 vCPUs (AMD EPYC, AMD EPYC 9755).", "PBEsol single point of a clean slab, with the search for lower states, in the DFT code (50 atoms): 57 s on 16 vCPUs (AMD EPYC 9755).", "PBEsol states of a free atom in the DFT code (1 atoms): 9 s on 8 vCPUs (AMD EPYC).", "PBEsol points that settle a minimum, and its search for lower states, in the DFT code, 3 runs (51 atoms): 24 to 40 s each on one H100.", "PBEsol points that settle a saddle, and its search for lower states, in the DFT code (51 atoms): 33 s on one H100."]}